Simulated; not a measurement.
{"formula": "Ba8PtAgAu2", "space_group": "P2/m", "property": "electric field gradients and quadrupole couplings", "method": {"name": "r²SCAN", "program": "dft", "known_error": "These runs use's own PAW data, which differ from the ground state's."}, "notes": ["The gradients are for atoms at rest. Vzz is the tensor's principal value of largest size. A coupling is the size of eQVzz/h, for the isotope's tabulated quadrupole moment Q (Stone, IAEA, INDC(NDS)-0833, 2021). A site's number counts its element's sites in the structure's order.", "Spin–orbit coupling is left out, which can move the gradients at and beside Pt and Au. In our tests it moved some heavy elements' by next to nothing, and Bi's in Bi₂Se₃ by over half.", "At Ba1, Ba2, Ba3, Pt and Ag, a coarser mesh of k-points may change the gradient by up to a quarter, or by 0.04 × 10²¹ V/m² where it is small.", "We haven't compared a gradient at Pt with measurement, so the known error doesn't cover it."], "caution": "Some of these results are doubtful; see the notes after them.", "values": {"sites": {"Ba1": {"Vzz_1e21_V_per_m2": -6.1, "asymmetry": 0.99, "isotope": "137Ba", "quadrupole_coupling_size_MHz": 34.8, "highest_NQR_line_MHz": 20.0}, "Ba2": {"Vzz_1e21_V_per_m2": 5.81, "asymmetry": 0.37, "isotope": "137Ba", "quadrupole_coupling_size_MHz": 33.2, "highest_NQR_line_MHz": 17.0}, "Ba3": {"Vzz_1e21_V_per_m2": 6.01, "asymmetry": 0.79, "isotope": "137Ba", "quadrupole_coupling_size_MHz": 34.3, "highest_NQR_line_MHz": 18.8}, "Pt": {"Vzz_1e21_V_per_m2": -3.88, "asymmetry": 0.75}, "Ag": {"Vzz_1e21_V_per_m2": 2.06, "asymmetry": 0.34}, "Au": {"Vzz_1e21_V_per_m2": 4.86, "asymmetry": 0.89, "Vzz_axis": "along b", "isotope": "197Au", "quadrupole_coupling_size_MHz": 64.3, "highest_NQR_line_MHz": 36.2}}}, "structure": {"cell": {"a": 7.675, "b": 9.661, "c": 7.844, "beta": 90.14}, "sites": [["Ba", "2m", 0.2725, 0, 0.6926], ["Ba", "2n", 0.2854, 0.5, 0.6768], ["Ba", "4o", 0.2157, 0.2353, 0.1808], ["Pt", "1a", 0, 0, 0], ["Ag", "1b", 0, 0.5, 0], ["Au", "2l", 0.5, 0.2458, 0.5]], "relaxed_in": "r²SCAN", "starting_structure": "a calculated one from the Alexandria database"}, "ground_state": {"method": "r²SCAN", "program": "dft", "energy_above_hull_meV_per_atom": 16, "magnetic_order": "none"}, "notes_on_the_results": {"notes": ["By Löwdin's projections in the DFT code, Au's d orbitals hold 9.70 electrons, and dxy + dx²−y² − (dxz + dyz)/2 − dz² is 0.00, with z along the axis of Vzz. These counts move charge from anions to cations, so they compare only between sites with like neighbours, and to about 0.03 electron. A positive imbalance makes Vzz more positive, but uneven p orbitals, which aren't counted, often outweigh it.", "The gradient at Pt is what is left of large parts that cancel.", "The gradient at Au is less sure than the known error says. Those of linear gold(I) were 11 to 38% too small, and those of square-planar gold(III) up to 1.9 mm/s off, most of all where the measured one is near zero.", "Where the asymmetry is near 1, Vzz's sign and axis say little."]}, "run_times": {"this_property": ["r²SCAN single point with electric field gradients (12 atoms, 336 k-points): 2.1 min on 4 vCPUs (Intel Xeon).", "r²SCAN single point with electric field gradients on a coarser k-mesh as a check (12 atoms, 150 k-points): 2.0 min on 4 vCPUs (Intel Xeon).", "r²SCAN single point (12 atoms, 150 k-points): 31 s on 16 vCPUs (AMD EPYC).", "Together these used 25 vCPU-minutes."]}}